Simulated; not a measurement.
{"formula": "FrTaCl6", "space_group": "C2/c", "property": "electric field gradients and quadrupole couplings", "method": {"name": "r²SCAN+rVV10", "program": "dft", "known_error": "In our tests on 74 crystals, 83 quadrupole couplings of various elements lay typically 10% from the measured ones, and within 25% four times in five, though small ones can be far off."}, "notes": ["The gradients are for atoms at rest. Vzz is the tensor's principal value of largest size. A coupling is the size of eQVzz/h, for the isotope's tabulated quadrupole moment Q (Stone, IAEA, INDC(NDS)-0833, 2021). A site's number counts its element's sites in the structure's order.", "Spin–orbit coupling is left out, which can move the gradients at and beside Ta. In our tests it moved some heavy elements' by next to nothing, and Bi's in Bi₂Se₃ by over half.", "We haven't compared a gradient at Fr with measurement, so the known error doesn't cover it.", "The remaining notes are on the crystal's structure and ground state.", "Nearly all the compounds of Fr from which the hull is built are copies of like elements' compounds, so a missing competing phase is likelier than usual.", "The gap of a halide in r²SCAN+rVV10 is typically 25 to 35% too narrow, by our tests."], "caution": "Some of these results are doubtful; see the notes after them.", "structure": {"cell": {"a": 12.214, "b": 6.292, "c": 12.313, "beta": 101.53}, "sites": [["Fr", "4e", 0, 0.1122, 0.25], ["Ta", "4c", 0.25, 0.25, 0], ["Cl", "8f", 0.0806, 0.3887, 0.8983], ["Cl", "8f", 0.1541, 0.0563, 0.5396], ["Cl", "8f", 0.2155, 0.4163, 0.1617]], "relaxed_in": "r²SCAN+rVV10", "starting_structure": "a guess, made by putting other elements into another crystal's structure, with its cell estimated from like compounds, by learned potentials and a fit to DFT's volumes"}, "values": {"sites": {"Fr": {"Vzz_1e21_V_per_m2": -1.74, "asymmetry": 0.84}, "Ta": {"Vzz_1e21_V_per_m2": -1.4, "asymmetry": 0.55, "isotope": "181Ta", "quadrupole_coupling_size_MHz": 107, "highest_NQR_line_MHz": 22.3}, "Cl1": {"Vzz_1e21_V_per_m2": 8.59, "asymmetry": 0.11, "Vzz_axis": "towards a neighbouring Ta", "isotope": "35Cl", "quadrupole_coupling_size_MHz": 17.0, "highest_NQR_line_MHz": 8.5}, "Cl2": {"Vzz_1e21_V_per_m2": 7.91, "asymmetry": 0.13, "Vzz_axis": "towards a neighbouring Ta", "isotope": "35Cl", "quadrupole_coupling_size_MHz": 15.6, "highest_NQR_line_MHz": 7.83}, "Cl3": {"Vzz_1e21_V_per_m2": 8.21, "asymmetry": 0.22, "Vzz_axis": "towards a neighbouring Ta", "isotope": "35Cl", "quadrupole_coupling_size_MHz": 16.2, "highest_NQR_line_MHz": 8.17}}}, "ground_state": {"method": "r²SCAN+rVV10", "program": "dft", "energy_above_hull_meV_per_atom": 0, "magnetic_order": "none"}, "notes_on_the_results": {"notes": ["By Löwdin's projections, Cl1's p orbital along the axis of Vzz holds 1.70 electrons, and the two across it 1.85 each on average; Cl2's p orbital along the axis of Vzz holds 1.70 electrons, and the two across it 1.84 each on average; Cl3's p orbital along the axis of Vzz holds 1.70 electrons, and the two across it 1.85 each on average. These counts move charge from anions to cations, so they compare only between sites with like neighbours, and to about 0.03 electron. In our tests an imbalance of under 0.2 electron followed the gradient poorly.", "Where the asymmetry is near 1, Vzz's sign and axis say little."]}, "run_times": {"this_property": ["r²SCAN+rVV10 single point with electric field gradients (16 atoms, 80 k-points): 19 s on 16 vCPUs (Intel Xeon).", "r²SCAN+rVV10 single point (16 atoms, 80 k-points): 41 s on 16 vCPUs (Intel Xeon).", "Together these used 16 vCPU-minutes."]}}